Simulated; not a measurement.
{"formula": "Ca4IrCu", "space_group": "C2/c", "property": "orbital make-up of the electronic states", "method": {"name": "r²SCAN, with Löwdin's projections of the states", "program": "our DFT code", "known_error": "In our tests on 61 crystals, our DFT code and VASP agreed within 0.05 eV on a centre and 1 point on a share nine times in ten, but another choice of orbitals often changes a share by 10 to 60% of itself, and typically moves a centre by 0.1 eV, or by 0.3 for an early metal's d and 0.7 for a metal's p."}, "notes": ["Our DFT code projects the states on free atoms' orbitals, made orthogonal by Löwdin's method, and our own script averages over energy, so counts and shares are approximate.", "A shell's centre is the mean energy of the middle 80% of its filled states, over all its element's atoms, and its marks are the means around their 10% and 90% points. Its count includes its share of the bonds, so a formally empty shell has one too.", "Energies are from the Fermi level, and states are counted down to −12 eV. A shell may have gaps between its marks, so its centre is a mean and needn't be a level. Weight in a distant band can pull a mark far out, and the centre too.", "Densities of states are of both spins, and are converged to about 5%, except beside narrow peaks and in dips. Those at the Fermi level are averaged over about 0.1 eV, so beside a steep edge they take in its tail.", "The empty d shell of Ca is projected on for the shares, and not for the counts.", "The d shell of Ca is wide enough to take in part of the neighbours' states, so its weight at the Fermi level can be too high.", "These states are calculated without spin–orbit coupling, which would split Ir 5d."], "caution": "Some of these results are doubtful; see the notes after them.", "values": {"filled_shells": {"Ir 5d": {"electrons_per_atom": 8.8, "centre_eV": -2.06, "lower_mark_eV": -2.7, "upper_mark_eV": -1.2}, "Cu 3d": {"electrons_per_atom": 9.9, "centre_eV": -2.82, "lower_mark_eV": -2.9, "upper_mark_eV": -2.7}}, "states_at_the_fermi_level_per_eV_per_atom": 0.51, "mean_states_per_eV_per_atom_in_ranges_from_the_fermi_level": {"−1.5 to 0 eV": 0.58, "−0.3 to 0 eV": 0.46, "0 to 0.3 eV": 0.5, "0 to 1.5 eV": 0.76}, "shares_at_the_fermi_level_percent": {"Ca 3d": 48, "Ir 5d": 6, "Cu 3d": 1, "the rest": 45}, "states_at_the_fermi_level_per_eV_per_atom_of_its_element": {"Ca 3d": 0.37, "Ir 5d": 0.18, "Cu 3d": 0.037}}, "structure": {"cell": {"a": 9.246, "b": 13.509, "c": 6.401, "beta": 123.16}, "sites": [["Ca", "8f", 0.1208, 0.1712, 0.0928], ["Ca", "8f", 0.2064, 0.439, 0.2729], ["Ir", "4e", 0, 0.001, 0.25], ["Cu", "4e", 0, 0.6381, 0.25]], "relaxed_in": "r²SCAN", "starting_structure": "a calculated one from the Alexandria database"}, "ground_state": {"method": "r²SCAN", "program": "our DFT code", "energy_above_hull_meV_per_atom": 39, "magnetic_order": "none"}, "notes_on_the_results": {"notes": ["Within 1.5 eV of the Fermi level the density of states, per eV and atom and averaged over about 0.1 eV, is highest (1.03) at the upper end of that range. Within 1.5 eV of the Fermi level it is lowest (0.42) at −0.30 eV.", "The rest of the states lies in shells that aren't named, such as most elements' outer s, or in no orbital, as between the atoms. At the Fermi level it is so large that the named shells are a poor description. Most metals' empty p shells aren't projected on, so their neighbours' counts and shares take in part of that weight."]}, "run_times": {"this_property": ["Our DFT code, r²SCAN single point with density of states, 2 runs (12 atoms, 6×6×6 k-mesh, 12×12×12 k-mesh for the density of states): 74 to 85 s each on 16 vCPUs (AMD EPYC).", "Of these, the runs added for the analysis of the shells (methods run: r²SCAN) used 20 vCPU-minutes.", "Of these, the runs added for the analysis of the Fermi level (methods run: r²SCAN) used 23 vCPU-minutes.", "A calculation may also rest on runs that weren't added for it."]}}